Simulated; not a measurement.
{"formula": "ZnTa2O6", "space_group": "Imm2", "property": "surface energy and band edges", "of": {"face": "(1 0 1)", "terminations": ["Zn, with 2 O at 0.18 Å beneath it as cut", "O, with 2 O at 0.22 Å beneath it as cut"]}, "method": {"name": "r²SCAN on a slab", "program": "dft"}, "notes": ["The cut breaks 7.0 Ta–O (2.03 Å) and 7.0 Zn–O (2.10 Å) bonds per nm², for the two new faces together.", "The slab's two sides differ, so its energy and stress are their means, and any pair of numbers is in the order of the terminations.", "The slab is bare and stoichiometric. A learned potential (PET-OMat) chose its cut.", "The values leave out spin–orbit coupling.", "The remaining notes are on the crystal's structure and ground state.", "In a wide-gap oxide of Ti, V, Nb, Ta, Mo or W, the gap in r²SCAN is typically 0 to 15% below the measured edge of absorption, by our tests."], "caution": "Some of these results are doubtful; see the notes after them.", "values": {"mean_surface_energy_J_per_m2": null, "ionisation_energy_eV": null, "electron_affinity_eV": null}, "structure": {"cell": {"a": 5.625, "b": 7.483, "c": 5.152}, "sites": [["Zn", "2a", 0, 0, 0], ["Ta", "4d", 0, 0.2562, 0.468], ["O", "2a", 0, 0, 0.6196], ["O", "2b", 0, 0.5, 0.352], ["O", "8e", 0.2277, 0.1842, 0.1815]], "relaxed_in": "r²SCAN", "starting_structure": "a calculated one from the Alexandria database", "slab": {"atoms": 45, "thickness_A": 19.0, "surface_cell": {"a": 5.34, "b": 5.34, "gamma": 88.9}}}, "ground_state": {"method": "r²SCAN", "program": "dft", "energy_above_hull_meV_per_atom": 47, "magnetic_order": "none"}, "notes_on_the_results": {"notes": ["As cut, the slab has an electric field inside, from a polar cut or from charge that passes between its sides, and it wasn't relaxed. Another termination of this face needn't have one. Such a field tilts a slab's levels, and makes its energy depend on its thickness. So its figures are unreliable, and none is given as a value.", "The remaining notes are on the crystal's structure and ground state.", "The crystal lies 47 meV per atom above another structure of this formula, a measured one (COD 2002311) in space group Pbcn."], "on_the_method": {"known_error": "None applies, since it gives no value."}}, "run_times": {"this_property": ["The learned potential PET-OMat, first guess at the structure, which DFT may not use (9 atoms): 7 s on 4 vCPUs (AMD EPYC).", "The learned potential PET-OMat, screening and relaxations of candidate slabs, 4 runs (at most 128 atoms): from 93 s (1 face) to 9.8 min (12 faces) on 16 vCPUs (AMD EPYC), summing to 16 min.", "r²SCAN relaxation in a fixed cell, 4 runs (cell with vacuum): from 37 s (54 atoms, 8 k-points, 7 steps) to 95 s (90 atoms, 8 k-points, 8 steps) on 16 vCPUs (Intel Xeon), summing to 3.9 min.", "r²SCAN single point, 7 runs: from 10 s (9 atoms, 112 k-points) to 66 s (36 atoms, 12 k-points, cell with vacuum) on 4 vCPUs (Intel Xeon), summing to 3.4 min.", "r²SCAN single point, 13 runs: from 20 s (54 atoms, 6 k-points, cell with vacuum) to 21 min (144 atoms, 36 k-points, cell with vacuum) on 16 vCPUs, summing to 36 min.", "r²SCAN single point with band energies, 2 runs (12 k-points, cell with vacuum): 47 s (54 atoms, bands at 22 k-points) and 1.8 min (90 atoms, bands at 18 k-points) on 16 vCPUs (Intel Xeon).", "r²SCAN single point with band energies, 2 runs (9 atoms, bands at 1 k-point): 6 s (48 k-points) and 7 s (4×4×4 k-mesh) on 4 vCPUs (Intel Xeon).", "HSE06 single point with band energies (9 atoms, 48 k-points, bands at 3 k-points): 7 s on 16 vCPUs (Intel Xeon).", "HSE06 single point, 2 runs (6 k-points, cell with vacuum): 57 s (36 atoms) and 92 s (54 atoms) on 16 vCPUs (Intel Xeon).", "Together these used 16 vCPU-hours.", "These runs were for 5 cuts of its faces together."]}}